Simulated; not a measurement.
{"formula": "CdZnSi2As4", "space_group": "I-4", "property": "surface energy and band edges", "of": {"face": "(1 0 0)", "termination": "As, with As at 0.09 Å and CdZnSi2 at 1.38 Å beneath it as cut"}, "method": {"name": "r²SCAN on a slab, with HSE06 for the band edges that are marked so", "program": "dft", "known_error": "In our tests on ten faces, ionisation energies were on average 0.4 eV off in HSE06 and 0.8 in r²SCAN, and up to 1.1 and 1.7 too low (MgO), and seven faces' affinities 0.3 and 0.4 eV off on average, and up to 0.9 and 1.2; the surface energy is untested."}, "notes": ["The band edges are the crystal's own, and leave out the face's states in the gap.", "The cut parts a slightly buckled plane of atoms, and a face that ends in the whole plane can have very different values.", "The cut breaks 6.3 Cd–As (2.61 Å), 3.2 Si–As (2.37 Å) and 3.2 Zn–As (2.48 Å) bonds per nm², for the two new faces together.", "The slab is bare and stoichiometric. A learned potential (PET-OMat) chose its cut and starting positions, from which r²SCAN relaxed it, with its middle held. A reconstruction may have been missed.", "The remaining notes are on the crystal's structure and ground state.", "The gap in r²SCAN is typically 20 to 30% too narrow, by our tests."], "caution": "Some of these results are doubtful; see the notes after them.", "structure": {"cell": {"a": 5.754, "c": 10.965}, "sites": [["Cd", "2a", 0, 0, 0], ["Zn", "2c", 0, 0.5, 0.25], ["Si", "2b", 0, 0, 0.5], ["Si", "2d", 0, 0.5, 0.75], ["As", "8g", 0.2232, 0.2391, 0.63]], "relaxed_in": "r²SCAN", "starting_structure": "a calculated one from the Open Quantum Materials Database", "slab": {"atoms": 48, "thickness_A": 17.3, "surface_cell": {"a": 5.75, "b": 10.97, "gamma": 90.0}}}, "values": {"surface_energy_J_per_m2": 0.77, "ionisation_energy_eV": 5.13, "electron_affinity_eV": 3.83, "ionisation_energy_hse06_eV": 5.31, "electron_affinity_hse06_eV": 3.62, "gap_at_face_eV": 1.16, "filled_surface_states_above_valence_top_eV": 0.13, "tensile_surface_stress_averaged_over_directions_N_per_m": 1.2, "outer_atoms_move_out_from_slab_middle_A": {"As": -0.01}}, "ground_state": {"method": "r²SCAN", "program": "dft", "energy_above_hull_meV_per_atom": 12, "magnetic_order": "none"}, "notes_on_the_results": {"notes": ["Relaxing forms new As–As bonds of 2.56 Å.", "It moves Cd atoms by up to 1.1 Å, so the values are of a face that has rearranged, and may no longer end as it was cut."]}, "run_times": {"this_property": ["The learned potential PET-OMat, first guess at the structure, which DFT may not use (8 atoms): 8 s on 4 vCPUs (Intel Xeon).", "The learned potential PET-OMat, screening and relaxations of candidate slabs, 4 runs (at most 128 atoms): from 57 s (1 face) to 4.9 min (14 faces) on 16 vCPUs (AMD EPYC), summing to 9.0 min.", "r²SCAN single point, 20 runs: from 17 s (16 atoms, 105 k-points) to 2.6 min (64 atoms, 49 k-points, cell with vacuum) on 16 vCPUs (AMD EPYC), summing to 18 min.", "r²SCAN single point, 9 runs: from 10 s (8 atoms, 54 k-points) to 51 s (32 atoms, 8 k-points, cell with vacuum) on 4 vCPUs (AMD EPYC), summing to 3.8 min.", "r²SCAN relaxation in a fixed cell, 8 runs (cell with vacuum): from 23 s (32 atoms, 6 k-points, 5 steps) to 95 s (64 atoms, 8 k-points, 7 steps) on 16 vCPUs (AMD EPYC), summing to 6.8 min.", "r²SCAN single point with band energies, 4 runs (cell with vacuum): from 61 s (40 atoms, 9 k-points, bands at 20 k-points) to 3.1 min (64 atoms, 15 k-points, bands at 22 k-points) on 16 vCPUs (AMD EPYC), summing to 8.3 min.", "r²SCAN single point with band energies, 2 runs (8 atoms, bands at 1 k-point): 8 s (75 k-points) and 8 s (4×4×4 k-mesh) on 4 vCPUs (AMD EPYC).", "HSE06 single point with band energies (8 atoms, 75 k-points, bands at 4 k-points): 33 s on 16 vCPUs (AMD EPYC).", "HSE06 single point, 4 runs (cell with vacuum): from 27 s (24 atoms, 4 k-points) to 3.4 min (48 atoms, 6 k-points) on 16 vCPUs (AMD EPYC), summing to 8.7 min.", "Together these used 14 vCPU-hours.", "These runs were for 7 cuts of its faces together."]}}